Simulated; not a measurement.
{"material": "amorphous Si₈₀Al₂₀ oxynitride with 73% N", "family": "silicate glasses and oxynitrides", "design": {"base": "Si", "second": "Al", "second_percent": 20, "third": null, "third_percent": 0, "fourth": null, "fourth_percent": 0, "nitrogen": 73}, "nominal_atomic_percent": {"Al": 8.36, "N": 42.48, "O": 15.71, "Si": 33.45}, "method": "One cell of this glass, which learned potentials quenched from the melt and DFT then relaxed. One cell's values scatter about the glass's. Springs kept the hot anions from pairing. So fast a quench leaves more disorder than a real glass has, and the composition may really crystallise or unmix. VASP then calculated the cells in r²SCAN+rVV10 at one k-point, without spin. A cell counts as relaxed if no force is over 0.15 eV/Å. A learned potential proposes how the ions follow a strain or a field, and directions in which it slides are pinned. That can leave one cell's modulus a fifth too high. The moduli are Voigt's averages, an upper bound. Neighbours are counted within 1.32 times the cation's usual distance to its three nearest anions, and their means are over the cations. The mean bond length averages each kind of bond's median. The formation energy is from the elements' crystals and molecules, whose runs had their own cutoff and k-meshes, with no correction. The electrons' responses are plain r²SCAN's. The spectrum is of independent electrons on a finer mesh, with the empty bands raised by HSE06's shift. Tauc's line is fitted where α is 30,000 to 200,000 per cm, and no gap is given where it ends well below the cells' lowest transitions. The index is at 633 nm, from ε∞ in a finite field, with that spectrum's dispersion.", "check_against_measurements": {"summary": "Against measurements on dense films and bulk glasses of oxides and oxynitrides, this method's mean error, and its root-mean-square error in a change, were: density 1% low and 5% (45 cases); Young's modulus 18% low and 21% (29 cases); index 1% high and 3% (34 cases); dielectric constant κ 3% low and 37% (76 cases); Tauc gap 13% low and 23% (31 cases, and 1 with no value). Over amorphous materials of all sorts, they were 1% high and 2% for 50 bond lengths, and 1% high and 13% for 53 coordination numbers. No formation energy or thermal conductivity was compared.", "properties": {"density": {"bar": "met", "least_change_taken_as_resolved": "12%"}, "Young's modulus": {"bar": "missed, with an error in a change of 21% (23% among films), against a bar of 11% and 64% for predicting no change", "least_change_taken_as_resolved": "26%"}, "refractive index": {"bar": "missed, with an error in a change of 4.1% among films, against a bar of 3.5% and 19% for predicting no change", "least_change_taken_as_resolved": "7%"}, "dielectric constant κ": {"bar": "missed, with an error in a change of 37% (45% among films), against a bar of 15% and 90% for predicting no change", "least_change_taken_as_resolved": "45%"}, "Tauc gap": {"bar": "missed, with an error in a change of 23%, against a bar of 9% and 39% for predicting no change", "least_change_taken_as_resolved": "26%"}, "mean bond length": {"bar": "missed, with an error in a change of 2.7% among films, against a bar of 2% and 22% for predicting no change", "least_change_taken_as_resolved": "4%"}, "mean coordination number": {"bar": "missed, with an error in a change of 13% (15% among films), against a bar of 10% and 69% for predicting no change", "least_change_taken_as_resolved": "17%"}}}, "atoms_in_the_cell": {"Al": 8, "N": 42, "O": 15, "Si": 33}, "density_g_per_cm3": 2.87, "youngs_modulus_gpa": 214.247, "mean_coordination": 4.049, "mean_bond_length_angstrom": 1.747, "formation_energy_ev_per_atom": -1.56, "bulk_modulus_gpa": 145.855, "shear_modulus_gpa": 85.345, "failures": [], "structure_from_the_learned_potential": {"cubic_cell_side_angstrom": 10.461, "positions_angstrom": {"Al": [[6.002, 7.791, 3.35], [9.497, 0.454, 1.786], [6.271, 0.207, 2.336], [10.037, 5.972, 6.939], [5.906, 9.493, 8.42], [4.17, 5.916, 0.661], [5.605, 2.552, 8.155], [3.421, 0.546, 9.77]], "N": [[0.886, 6.335, 5.613], [8.794, 9.973, 6.008], [3.505, 7.327, 1.569], [8.899, 2.142, 2.321], [9.28, 3.346, 9.894], [2.125, 0.316, 4.287], [2.299, 2.563, 2.992], [1.871, 4.033, 9.177], [8.983, 2.176, 5.247], [8.823, 7.349, 6.887], [5.992, 5.538, 0.443], [2.75, 1.937, 0.261], [6.651, 6.035, 3.016], [3.481, 7.548, 6.936], [7.487, 8.256, 4.42], [8.476, 1.529, 8.0], [0.258, 5.682, 10.125], [0.921, 8.884, 6.534], [8.789, 5.007, 1.513], [6.815, 5.802, 5.693], [4.724, 3.523, 9.452], [0.931, 3.525, 4.997], [6.109, 8.412, 6.868], [6.867, 3.252, 3.882], [7.042, 3.94, 8.381], [2.428, 0.303, 8.242], [5.887, 8.813, 1.607], [4.55, 8.563, 4.26], [9.994, 9.679, 8.388], [3.188, 2.14, 5.924], [4.099, 10.138, 6.053], [4.955, 0.821, 8.363], [3.269, 6.27, 9.524], [0.565, 3.26, 1.144], [4.887, 8.351, 9.487], [9.815, 9.888, 3.383], [5.432, 3.461, 6.516], [2.224, 5.532, 3.296], [8.264, 7.342, 0.815], [9.536, 4.184, 7.136], [4.379, 3.725, 3.787], [5.529, 5.898, 8.152]], "O": [[5.916, 1.875, 1.79], [7.876, 10.115, 1.552], [3.399, 4.365, 1.167], [0.499, 7.04, 1.801], [3.591, 9.978, 0.696], [9.574, 0.669, 0.042], [3.14, 4.871, 5.771], [0.964, 0.47, 1.87], [4.881, 0.826, 3.614], [7.429, 0.518, 3.858], [0.414, 1.11, 6.715], [1.808, 8.483, 3.271], [1.084, 6.634, 7.978], [7.455, 9.665, 9.533], [8.925, 4.733, 4.493]], "Si": [[9.755, 3.676, 5.478], [0.988, 10.277, 7.59], [3.199, 3.415, 10.105], [8.885, 0.244, 9.161], [7.419, 8.816, 0.672], [8.636, 3.289, 8.349], [1.031, 9.908, 3.314], [1.74, 5.095, 4.92], [8.447, 9.639, 4.364], [9.294, 3.368, 1.251], [6.227, 4.889, 6.985], [7.328, 7.499, 5.999], [3.611, 0.834, 7.113], [5.452, 2.532, 3.205], [9.66, 8.806, 6.929], [9.238, 1.073, 6.486], [0.406, 3.939, 10.055], [3.835, 10.202, 4.392], [4.614, 8.525, 6.01], [4.081, 3.563, 5.553], [8.112, 2.093, 3.796], [4.355, 8.58, 0.696], [5.884, 4.779, 9.417], [7.31, 5.912, 1.455], [9.778, 6.352, 0.926], [7.282, 4.965, 4.21], [1.782, 7.428, 6.618], [1.722, 5.782, 9.234], [1.634, 1.975, 1.535], [1.97, 2.055, 4.646], [3.014, 4.098, 2.784], [2.027, 7.086, 2.459], [4.304, 7.073, 8.437]]}}, "structure_relaxed_by_dft": {"cubic_cell_side_angstrom": 10.447, "positions_angstrom": {"Al": [[5.991, 7.772, 3.347], [9.486, 0.449, 1.79], [6.257, 0.201, 2.336], [10.029, 5.963, 6.943], [5.9, 9.491, 8.404], [4.159, 5.903, 0.661], [5.607, 2.551, 8.134], [3.434, 0.544, 9.758]], "N": [[0.886, 6.324, 5.606], [8.778, 9.961, 6.004], [3.497, 7.319, 1.559], [8.884, 2.13, 2.325], [9.265, 3.344, 9.884], [2.11, 0.319, 4.291], [2.3, 2.553, 2.991], [1.862, 4.026, 9.152], [8.963, 2.175, 5.248], [8.813, 7.338, 6.882], [5.976, 5.529, 0.444], [2.744, 1.929, 0.252], [6.644, 6.03, 3.007], [3.477, 7.536, 6.926], [7.471, 8.242, 4.418], [8.466, 1.528, 7.996], [0.258, 5.674, 10.112], [0.927, 8.873, 6.535], [8.776, 4.998, 1.511], [6.804, 5.799, 5.682], [4.716, 3.511, 9.433], [0.927, 3.515, 4.987], [6.098, 8.405, 6.863], [6.855, 3.255, 3.867], [7.028, 3.938, 8.37], [2.432, 0.307, 8.237], [5.881, 8.799, 1.603], [4.541, 8.549, 4.251], [9.982, 9.672, 8.383], [3.187, 2.141, 5.92], [4.087, 10.124, 6.042], [4.957, 0.82, 8.348], [3.265, 6.26, 9.509], [0.567, 3.249, 1.147], [4.883, 8.35, 9.476], [9.796, 9.871, 3.386], [5.443, 3.455, 6.492], [2.229, 5.526, 3.286], [8.248, 7.326, 0.801], [9.525, 4.179, 7.128], [4.371, 3.72, 3.772], [5.528, 5.9, 8.141]], "O": [[5.915, 1.87, 1.774], [7.868, 10.096, 1.557], [3.382, 4.355, 1.152], [0.492, 7.034, 1.802], [3.594, 9.976, 0.71], [9.565, 0.668, 0.053], [3.14, 4.861, 5.752], [0.964, 0.464, 1.875], [4.862, 0.819, 3.594], [7.41, 0.512, 3.859], [0.419, 1.115, 6.712], [1.813, 8.477, 3.261], [1.079, 6.631, 7.968], [7.446, 9.657, 9.521], [8.916, 4.727, 4.486]], "Si": [[9.742, 3.672, 5.472], [0.994, 10.265, 7.586], [3.191, 3.403, 10.078], [8.877, 0.251, 9.155], [7.407, 8.804, 0.67], [8.624, 3.288, 8.341], [1.026, 9.895, 3.319], [1.733, 5.087, 4.908], [8.428, 9.623, 4.365], [9.283, 3.355, 1.259], [6.22, 4.888, 6.974], [7.319, 7.489, 5.996], [3.607, 0.84, 7.098], [5.443, 2.532, 3.19], [9.647, 8.795, 6.925], [9.225, 1.073, 6.484], [0.408, 3.927, 10.04], [3.815, 10.187, 4.382], [4.605, 8.515, 6.0], [4.089, 3.558, 5.537], [8.095, 2.092, 3.798], [4.349, 8.572, 0.698], [5.871, 4.773, 9.403], [7.299, 5.897, 1.45], [9.76, 6.341, 0.923], [7.272, 4.963, 4.2], [1.782, 7.416, 6.605], [1.717, 5.774, 9.218], [1.642, 1.967, 1.533], [1.967, 2.053, 4.646], [3.009, 4.089, 2.772], [2.024, 7.075, 2.452], [4.302, 7.068, 8.424]]}}, "run_times": ["melt and quench on the learned potential PET-MAD-S 1.6 (with VASP's single points, to correct its pressure), 6 runs (98 to 103 atoms): 2,912 to 7,183 s each on 4 vCPUs (AMD EPYC, Intel Xeon).", "r²SCAN+rVV10 relaxation in VASP, 6 runs (98 to 103 atoms): 190 to 363 s each on 16 vCPUs (AMD EPYC, Intel Xeon).", "r²SCAN response to a field in VASP, 4 runs (98 to 103 atoms): 586 to 820 s each on 16 vCPUs (AMD EPYC, Intel Xeon).", "r²SCAN+rVV10 force constants in VASP, 4 runs (98 to 103 atoms): 353 to 515 s each on 16 vCPUs (AMD EPYC, Intel Xeon).", "r²SCAN+rVV10 elastic constants in VASP, 6 runs (98 to 103 atoms): 376 to 889 s each on 16 vCPUs (AMD EPYC).", "HSE06 levels in VASP, 4 runs (98 to 103 atoms): 113 to 161 s each on 16 vCPUs (AMD EPYC).", "r²SCAN optical spectrum in VASP, 4 runs (98 to 103 atoms): 406 to 775 s each on 16 vCPUs (AMD EPYC, Intel Xeon)."]}